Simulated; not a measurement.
{"material": "amorphous As₃₉Sb₁₆Ge₈Te₃₇", "nominal_atomic_percent": {"As": 39.0, "Ge": 8.0, "Sb": 16.0, "Te": 37.0}, "how_its_cells_were_made": "A learned potential (a NEP) cooled 6 melts of about 100 atoms (starting temperature 1200 K) at 0.7 K/ps, under 0.3 GPa, and another, PET-MAD, annealed them. VASP, in r²SCAN+rVV10 without spin, then relaxed each glass's atoms and volume at 0 K. The melts were cooled under a load, which was chosen to bring six trial glasses near their measured densities. So fast a quench leaves more disorder than a real glass has, and the composition may really crystallise or unmix.", "cell": "Number 5 of 6. One cell's values scatter about the glass's.", "atoms_in_the_cell": {"As": 38, "Ge": 8, "Sb": 16, "Te": 36}, "structure": {"method": "A learned potential's quench, last relaxed in r²SCAN+rVV10 by our DFT code.", "cubic_cell_side_angstrom": 14.356, "positions_angstrom": {"As": [[12.16, 3.16, 0.98], [13.04, 7.89, 0.58], [5.72, 7.44, 12.03], [3.24, 10.69, 12.5], [7.0, 6.53, 4.8], [0.24, 12.75, 13.37], [6.11, 0.95, 8.51], [1.93, 13.21, 0.81], [4.15, 10.08, 0.4], [7.56, 0.37, 12.1], [3.08, 6.27, 0.38], [8.37, 14.35, 8.41], [0.91, 10.38, 13.25], [12.22, 8.24, 12.61], [0.38, 2.13, 12.98], [2.09, 11.28, 4.29], [10.62, 4.69, 9.23], [6.48, 11.32, 12.43], [8.12, 12.06, 9.35], [8.27, 9.7, 6.09], [13.29, 2.14, 10.9], [14.07, 9.41, 11.32], [5.74, 2.97, 11.11], [9.99, 1.6, 2.24], [6.17, 8.36, 6.16], [12.64, 11.31, 10.56], [13.15, 1.02, 0.25], [8.54, 12.53, 11.76], [5.43, 0.47, 10.82], [0.61, 11.21, 2.25], [1.66, 11.44, 8.47], [8.99, 6.74, 13.98], [7.5, 9.17, 11.76], [14.19, 12.86, 9.39], [8.74, 9.18, 13.93], [9.06, 1.31, 10.41], [8.35, 5.1, 6.3], [10.69, 10.14, 12.72]], "Ge": [[3.59, 8.49, 11.41], [6.28, 13.81, 5.0], [1.46, 7.85, 5.79], [11.22, 6.73, 7.95], [12.11, 10.28, 8.25], [8.13, 3.16, 4.8], [4.99, 7.75, 14.32], [12.7, 10.02, 1.92]], "Sb": [[7.53, 3.38, 9.1], [0.51, 0.78, 2.32], [3.69, 4.54, 10.22], [1.02, 5.19, 3.07], [1.85, 9.03, 1.38], [6.11, 7.52, 8.7], [3.48, 3.78, 13.84], [9.3, 8.37, 3.97], [12.5, 4.71, 11.17], [8.73, 12.75, 4.14], [5.04, 4.93, 3.59], [0.68, 2.86, 6.66], [11.25, 0.83, 12.06], [3.2, 13.63, 7.76], [5.43, 0.97, 1.53], [13.31, 13.67, 6.38]], "Te": [[6.32, 3.77, 13.53], [13.55, 3.3, 4.06], [1.49, 13.77, 11.3], [8.39, 3.75, 2.26], [0.23, 5.09, 9.19], [13.65, 7.63, 8.34], [5.68, 2.22, 4.96], [12.61, 13.65, 3.56], [2.81, 5.2, 5.35], [1.82, 6.84, 12.47], [5.57, 11.71, 9.95], [11.42, 11.67, 0.34], [12.54, 1.78, 7.52], [11.48, 10.23, 4.25], [3.33, 8.92, 3.96], [4.64, 13.13, 3.02], [5.08, 11.91, 6.56], [8.4, 13.91, 1.56], [3.35, 8.26, 8.82], [3.87, 0.12, 13.68], [5.28, 4.94, 7.84], [10.32, 3.18, 13.35], [2.0, 0.47, 5.45], [10.95, 6.49, 1.4], [10.13, 1.48, 4.88], [9.78, 8.83, 8.57], [6.97, 6.91, 1.44], [0.4, 10.63, 6.27], [14.22, 4.49, 14.21], [8.67, 5.71, 10.62], [13.79, 7.38, 4.06], [10.87, 12.47, 7.33], [2.28, 2.34, 9.34], [10.79, 5.86, 5.49], [3.09, 2.81, 2.13], [7.24, 10.44, 3.46]]}}, "density": {"method": "The volume that VASP's r²SCAN+rVV10 gave after the learned potential's quench.", "known_error": "It was about 4% under the measured density in 32 chalcogenide glasses and films.", "g_per_cm3": 5.6}, "thermal_conductivity": {"method": "Calculated by the harmonic theory of Allen and Feldman, in r²SCAN+rVV10 without spin, by our plane-wave PAW DFT code. That relaxed the cell's atoms again at its volume, to 0.003 eV/Å, and found its force constants by perturbation theory, at 300 eV and Γ. They were interpolated to 4×4×4 wavevectors, with the long-ranged forces of the Born charges. A mode's diffusivity sums its couplings to the others by the heat flux, and we gave that sum's delta function a Gaussian's standard deviation of 0.34 meV, which is four spacings of the lower half of the modes. The modes have Bose–Einstein statistics, and the structure is frozen at every temperature. Anharmonicity, the long free paths of sound waves, any electrons' heat and a film's interfaces are left out.", "known_error": "It usually reads low, and it failed its check on changes. For about 35 chalcogenide glasses and films at room temperature, it gave a median of about 0.75 of the measured value, and 0.6 to 1.15 for eight in ten. Most bulk selenides read about 0.7, as did Ge₂Sb₂Te₅, the best-measured film, while one laboratory's films and two Te-rich glasses mostly read high. It followed the changes among bulk Ge–Ga–Se glasses, but among like tellurides it did worse than assuming none. Other temperatures are unchecked, and many such glasses soften or crystallise below 600 K.", "at_300_k_w_per_m_k": 0.165, "along_x_y_and_z_at_300_k_w_per_m_k": [0.17, 0.173, 0.153], "by_temperature_w_per_m_k": {"100 K": 0.154, "150 K": 0.161, "200 K": 0.163, "250 K": 0.164, "300 K": 0.165, "400 K": 0.166, "500 K": 0.166, "600 K": 0.166}}, "dielectric_response": {"method": "Perturbation theory in r²SCAN+rVV10 by our DFT code, on one shifted k-point, with the ions' part from the harmonic modes at Γ. One soft mode can dominate that part in a cell.", "known_error": "These weren't checked against measurements, and defect levels in a quenched cell's gap can inflate them. In 99 chalcogenide cells the electronic constant was a median 6% above that of a method in VASP, and the static one 9%. In this cell, the program warned that the k-points may be too few for this response.", "electronic_dielectric_constant": 20.5, "static_dielectric_constant": 37.3, "mean_born_charges_e": {"As": 0.03, "Ge": 1.91, "Sb": 2.87, "Te": -1.72}}, "run_times": ["r²SCAN+rVV10 relaxation, perturbation theory with a field and Allen–Feldman sums in our DFT code (98 atoms): 1,073 s on 16 vCPUs (AMD EPYC)."]}